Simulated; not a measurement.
{"formula": "Cu2ZnSiTe4", "space_group": "I-42m", "property": "point defect", "of": {"defect": "interstitial H"}, "method": {"name": "r²SCAN+rVV10 supercell at one k-point, searched from several starting structures in PBEsol, corrected for its size, and set against HSE06's band edges, with the energies of the states that are stable or nearly so from a larger supercell of 128 atoms", "program": "VASP 6.6.1, with our DFT code for the band edges and the permittivity, and pydefect 0.10.1 for the correction", "known_error": "Hydrogen's levels were 0.07 eV from measured ones on average in eight semiconductors; formation energies were 0.5 eV off for Schottky and Frenkel pairs, nearly all in halides, and a like calculation of neutral oxygen vacancies was 0.8 eV off; those tests had no larger supercell."}, "notes": ["Charges from +1 to −1 were calculated, in a supercell of 48 atoms whose images lie 11.1 Å apart. There, at one mean-value k-point, away from Γ, VASP relaxed 16 defect structures with PBEsol, and then, with r²SCAN+rVV10, the best at each charge that the defect held. A relaxation stops, often at its first step in the second functional, once it is predicted to gain under 4 meV more in the first or 8 meV in the second, and that gain is counted. One that runs out of steps may have up to 50 meV left. The size correction (after Kumagai and Oba) uses a static permittivity of 12.6 to 12.7 by axis.", "H₂ is taken as no richer than at 1000 K and 1 bar, and all else is at 0 K.", "Only its likeliest places were calculated, so a lower one may have been missed. Only the nearest neighbours are listed, so longer bonds may be left out.", "The remaining notes are on the crystal's structure and ground state.", "r²SCAN+rVV10 puts Cu's and Ag's filled d levels too high, so such a compound's gap is typically 0.6 to 1.1 eV too narrow, and can close.", "With spin–orbit coupling a gap in r²SCAN+rVV10 is usually too narrow, so it needn't be nearer the real one than the gap without."], "values": {"host_band_gap_eV": 1.03, "stable_charges": [1, -1], "transition_levels": [{"charges": "+1/-1", "above_valence_band_eV": 0.29, "below_conduction_band_eV": 0.74}], "formation_energy_with_fermi_level_at_valence_band_top_eV": {"+1": 1.5, "-1": 2.09}, "formation_energy_with_fermi_level_in_mid_gap_eV": 1.58, "growth_for_these_energies": {"favours_the_defect": "most", "chemical_potentials_from_elements_at_0_K_eV": {"H": -0.71}, "in_equilibrium_with": ["H₂ gas at 1000 K and 1 bar"]}}, "structure": {"cell": {"a": 5.947, "c": 11.842}, "sites": [["Cu", "4d", 0, 0.5, 0.25], ["Zn", "2a", 0, 0, 0], ["Si", "2b", 0, 0, 0.5], ["Te", "8i", 0.2422, 0.2422, 0.3703]], "relaxed_in": "r²SCAN+rVV10", "starting_structure": "a calculated one from the Materials Project"}, "ground_state": {"method": "r²SCAN+rVV10", "program": "our DFT code", "energy_above_hull_meV_per_atom": 11, "magnetic_order": "none"}, "notes_on_the_results": {"notes": ["Aligned by the mean electrostatic potential, HSE06's valence-band top lies 0.42 eV below r²SCAN+rVV10's, and its conduction-band bottom 0.11 eV above r²SCAN+rVV10's, whose gap is 0.50 eV with the supercell's settings. These values leave out spin–orbit coupling, which narrows the ground state's gap by 0.17 eV. Unless it is said below, a deep level stays put while those edges move, so its depth changes by that edge's shift.", "With r²SCAN+rVV10, VASP also relaxed the states that are stable or nearly so in a larger supercell, of 128 atoms whose images lie 16.8 Å apart, and corrected them likewise. That changed their energies by −0.01 eV at +1, −0.11 eV at 0 and +0.05 eV at −1. The results include those changes, while the structures and any other state's energy are the first cell's. Counting from the valence-band top, the first cell alone gave (+1/−1) at 0.26 eV.", "The level (+1/−1) takes more than one electron at once (negative U), and there the charge 0 lies 0.25 eV higher by a hydrogen-like estimate.", "At a charge of +1, it has 1 Cu at 1.69 Å and 1 Te at 1.77 Å. At a charge of −1, it has 1 Si at 1.51 Å, and one Si atom has moved 0.8 Å towards it."]}, "run_times": {"this_property": ["Our DFT code, r²SCAN single point, 2 runs (8 atoms): 11 s (200 k-points) and 14 s (75 k-points) on 4 vCPUs (Intel Xeon).", "Our DFT code, r²SCAN single point with band energies, 3 runs (8 atoms): from 9 s (5×5×5 k-mesh, bands at 4 k-points) to 24 s (147 k-points, bands at 70 k-points) on 4 vCPUs (Intel Xeon 6975P-C), summing to 44 s.", "Our DFT code, HSE06 single point with band energies (8 atoms, 75 k-points, bands at 3 k-points): 61 s on 16 vCPUs (AMD EPYC).", "Our DFT code, r²SCAN DFPT Γ-point phonons, permittivity and Born charges with their ground state (8 atoms, 200 k-points, further k-points of its own for the field's response): 5.5 min on 4 vCPUs (Intel Xeon Platinum 8488C).", "pydefect, finite-size charge corrections, 18 runs: 2 to 3 s each on 4 vCPUs, summing to 39 s.", "Its runs, timed or not, include those on the perfect crystal, and any on an element, but not those behind its hull of competing phases."]}}